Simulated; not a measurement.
{"formula": "CsVSbI6", "space_group": "P312", "property": "refractive index and optical absorption", "method": {"name": "r²SCAN+U+rVV10 by independent particles, moved to HSE06's gap, without excitons, local fields, phonons or spin–orbit coupling", "program": "dft", "known_error": "We have no test on magnets, and in our tests on 54 other crystals with direct gaps over 1.2 eV, it missed the refractive index measured below the gap by 3% on average."}, "notes": ["In a magnet one shift for all transitions is crude, and those within an ion's own shell, which colour many such crystals, are missing. If p, d or f levels of Sb and I form a band edge, spin–orbit coupling mixes them, which can brighten a weak or forbidden transition, though not one that parity forbids.", "The onsets share the error of HSE06's gap. In our tests on 44 magnetic insulators of 3d metals, HSE06 missed the measured gap, mostly an edge of absorption, by 0.7 eV on average, and was usually too wide.", "The remaining notes are on the crystal's structure and ground state.", "In our tests on five chlorides and bromides, the gap in r²SCAN with a U was up to 1.5 eV too narrow.", "With spin–orbit coupling a gap in r²SCAN+U+rVV10 is usually too narrow, so it needn't be nearer the real one than the gap without.", "r²SCAN+U+rVV10 can choose the wrong magnetic order, or give one to a crystal that really has none."], "caution": "Some of these results are doubtful; see the notes after them.", "structure": {"cell": {"a": 7.522, "c": 8.62}, "sites": [["Cs", "1a", 0, 0, 0], ["V", "1d", "1/3", "2/3", 0.5], ["Sb", "1f", "2/3", "1/3", 0.5], ["I", "6l", 0.0162, 0.369, 0.6962]], "relaxed_in": "r²SCAN+U+rVV10 (U = 1 eV on V)", "starting_structure": "a calculated one from the Alexandria database"}, "values": {"refractive_index_at_long_wavelengths": 2.17, "electronic_permittivity": 4.69, "refractive_index_at_589_nm": 2.35, "refractive_index_at_589_nm_by_polarisation": {"across c": 2.39, "along c": 2.25}, "birefringence_at_long_wavelengths": 0.088, "birefringence_at_589_nm": 0.136, "abbe_number": 7.2, "onset_of_direct_absorption_at_1_per_μm_eV": 2.96, "onset_above_band_gap_eV": 0.07, "onset_of_direct_absorption_at_10_per_μm_eV": 3.05, "direct_absorption_at_589_nm_per_μm": 0, "efficiency_of_an_ideal_solar_cell_0.5_μm_thick_by_direct_absorption_percent": 5.0}, "ground_state": {"method": "r²SCAN+U+rVV10", "program": "dft", "energy_above_hull_meV_per_atom": 72, "magnetic_order": "antiferromagnetic", "kind_of_order_is_decided_in_this_method": false}, "notes_on_the_results": {"notes": ["Every transition is moved up by 0.57 eV, which makes the least direct gap 2.95 eV, as in HSE06. The band gap in HSE06 is 2.89 eV, and without phonons nothing is absorbed between the two.", "The transition across r²SCAN+U+rVV10's least direct gap is weak: its Kane energy 2|p|²/m is 0.06 eV, as a mean over polarisations (0.07 across c and 0.03 along c). The first transition at that point whose mean Kane energy is 1 eV or more lies 0.57 eV higher. But absorption is strong just above that gap, so the transition across the least direct gap doesn't describe the edge.", "The polarisations' onsets lie close together: their spread, from where one reaches 1 per μm to where all do, is 0.02 eV.", "Up to 10 eV, the mean ε₂, smoothed by 0.1 eV, has 7 peaks, of which the lowest in energy and the most prominent are 3.3 at 3.2 eV, 6.4 at 4.2 eV, 6.6 at 4.8 eV and 4.5 at 8.7 eV.", "Sunlight (AM1.5G) offers 2.5 mA/cm² above the band gap of 2.89 eV, of which a film 500 nm thick on a mirror, with no reflection at its front, absorbs 2.1 by direct transitions. With only the radiative loss of a perfect absorber with that gap, a film's efficiency would be 5.0%.", "The order of its spins splits polarisations that the given structure makes alike, so the spread of the onsets is unsure, and the birefringence may owe something to that order.", "Spin–orbit coupling, which is left out, narrows the band gap by an estimated 0.29 eV, and may move the onsets by as much. The Abbe number would be lower, with the edge so near to blue light.", "The remaining notes are on the crystal's structure and ground state.", "The magnetic order is undecided, since the lowest states are too close to rank with confidence. The spins lie 7.5 Å or more apart and hardly couple, so they would be paramagnetic at all but the lowest temperatures.", "The gap depends on the order: in r²SCAN+U+rVV10 and on the same k-points, another state, with a net moment of 3.0 μB per formula unit, has a gap that is 0.14 eV narrower.", "The ground state's band edges weren't searched for again with spin–orbit coupling, so its gap with that may be too wide."]}, "run_times": {"this_property": ["HSE06 single point with band energies (18 atoms, 12 k-points, bands at 6 k-points, spin-polarised): 4.3 min on 32 vCPUs (Intel Xeon).", "r²SCAN+U+rVV10 single point with independent-particle optics (18 atoms, 96 k-points, 286 bands, k·p interpolation between the k-points, spin-polarised): 10 min on 16 vCPUs (Intel Xeon).", "r²SCAN+U+rVV10 single point with independent-particle optics (18 atoms, 96 k-points, 1 k-point for the optics, 53 empty bands, spin-polarised): 6.6 min on 16 vCPUs (Intel Xeon).", "Together these used 6.8 vCPU-hours."]}}